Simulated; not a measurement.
{"formula": "KCoAlCl6", "space_group": "C2", "property": "orbital make-up of the electronic states", "method": {"name": "r²SCAN+U+rVV10 (U = 2.3 eV on Co), with Löwdin's projections of the states", "program": "our DFT code", "known_error": "In our tests on eleven compounds of Cr to Ni, VASP's U, which acts on other orbitals than our DFT code's, gave the d states 1 to 9 points more of the valence edge, in one made the lowest empty state another band's, and moved the d states' centre up by up to 0.4 eV and the anion's p down by up to 0.6 in the five where those were compared, while another choice of orbitals often changes a share by 10 to 60% of itself."}, "notes": ["Our DFT code projects the states on free atoms' orbitals, made orthogonal by Löwdin's method, and our own script averages over energy, so counts and shares are approximate.", "A shell's centre is the mean energy of the middle 80% of its filled states, over all its element's atoms, and its marks are the means around their 10% and 90% points. Its count includes its share of the bonds, so a formally empty shell has one too.", "Energies are from the valence-band top, and states are counted down to −12 eV, or −17 for K 3p, Al 3p and Cl 3p. A shell may have gaps between its marks, so its centre is a mean and needn't be a level. Weight in a distant band can pull a mark far out, and the centre too.", "The U lowers the filled states of the shell that it acts on and raises the empty ones, so these figures depend on its size.", "The shares of the highest filled and the lowest empty state are means over any states that are degenerate with them. Those within 0.3 eV can differ, since a flatter band nearby can outweigh that state.", "The rest of the states lies in shells that aren't named, such as most elements' outer s, or in no orbital, as between the atoms. Most metals' empty p shells aren't projected on, so their neighbours' counts and shares take in part of that weight.", "The remaining notes are on the crystal's structure and ground state.", "The crystal's structure is within 0.1 Å of space group P312.", "In our tests on five chlorides and bromides, the gap in r²SCAN with a U was up to 1.5 eV too narrow.", "r²SCAN+U+rVV10 can choose the wrong magnetic order, or give one to a crystal that really has none.", "With a U, an order of the d orbitals can distort a crystal far more than it really does."], "caution": "The crystal's structure or ground state is in some doubt; see the notes after the results.", "structure": {"cell": {"a": 6.18, "b": 10.74, "c": 6.827, "beta": 90.12}, "sites": [["K", "2a", 0, 0, 0], ["Co", "2b", 0, 0.6669, 0.5], ["Al", "2b", 0, 0.3339, 0.5], ["Cl", "4c", 0.1285, 0.4935, 0.6997], ["Cl", "4c", 0.1727, 0.1872, 0.6979], ["Cl", "4c", 0.1926, 0.8205, 0.6963]], "relaxed_in": "r²SCAN+U+rVV10 (U = 2.3 eV on Co)", "starting_structure": "a calculated one from the Alexandria database"}, "values": {"filled_shells": {"K 3p": {"electrons_per_atom": 6.0, "centre_eV": -11.58, "lower_mark_eV": -11.6, "upper_mark_eV": -11.5}, "Co 3d": {"electrons_per_atom": 7.2, "centre_eV": -2.74, "lower_mark_eV": -4.6, "upper_mark_eV": -0.3}, "Al 3p": {"electrons_per_atom": 1.5, "centre_eV": null, "lower_mark_eV": null, "upper_mark_eV": -2.6}, "Cl 3p": {"electrons_per_atom": 5.5, "centre_eV": -1.95, "lower_mark_eV": -4.0, "upper_mark_eV": -0.6}}, "shares_within_0.3_eV_of_the_valence_band_top_percent": {"Cl 3p": 75, "Co 3d": 24, "the rest": 1}, "shares_within_0.3_eV_of_the_conduction_band_bottom_percent": {"Co 3d": 94, "Cl 3p": 3, "the rest": 3}, "shares_of_the_highest_filled_state_percent": {"Cl 3p": 73, "Co 3d": 27, "the rest": 1}, "shares_of_the_lowest_empty_state_percent": {"Co 3d": 93, "Cl 3p": 3, "the rest": 3}}, "ground_state": {"method": "r²SCAN+U+rVV10", "program": "our DFT code", "energy_above_hull_meV_per_atom": 50, "magnetic_order": "antiferromagnetic", "kind_of_order_is_decided_in_this_method": false}, "notes_on_the_results": {"notes": ["Part of Al 3p lies far down, among the s bands, which pull its lower mark down to −14.4 eV, and can pull its centre too, which comes out at −8.53 eV, so neither is given as a value.", "The highest energy at which K 3p holds most of the states is −11.47 eV, and the next band begins 6.05 eV above that.", "The remaining notes are on the crystal's structure and ground state.", "The crystal's relaxation began in space group P312 with 9 atoms in the primitive cell, and didn't keep that symmetry.", "The magnetic order is undecided, since the lowest states are too close to rank with confidence.", "The electrons with a U may settle in several states, and this is the lowest that a search found in this cell."]}, "run_times": {"this_property": ["Our DFT code, r²SCAN+U+rVV10 single point with density of states (18 atoms, 48 k-points, 432-point k-mesh for the density of states, spin-polarised): 5.7 min on 16 vCPUs (Intel Xeon)."]}}